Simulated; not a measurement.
{"material": "K(110) on NbB(111) (CrB structure)", "family": "metal films on borides", "design": {"metal": "K(110)", "substrate": "NbB(111)"}, "interface": "K(110) on NbB(111) (CrB structure)", "metal_structure": "bcc", "model": "A clean film on a clean face, at 0 K. It is strained to a common cell with at least six of its atoms to a layer, and never to a smaller one or a multiple of that, even where the two lattices match, so it usually meets the face at many different sites. The work of adhesion is the work to part them, or twice the metal's surface energy if that is less. The contact angle follows from it by the Young–Dupré equation.", "method": "r²SCAN+rVV10 with PAW at 450 eV, in the DFT code. The learned potential PET-MAD searched for the face's reconstruction and the film's placing, and DFT relaxed the lowest that it found, with the ceramic's lower half held and the film's outer layers rigid. There is no dipole correction. Each material's crystal and surface energy, and an insulator's band edges, were calculated once beforehand, and aren't among this design's timed runs.", "check_against_measurements": {"summary": "The work of adhesion was compared with published wetting, mostly read at second hand (Samsonov 1973, Passerone 2006 and 2007, and others). Nearly all is of liquid drops, whose works were divided by 0.78, the median ratio of the liquids' measured tensions to the calculated surface energies. On 18 pairs, changes were 1.21 J/m² off, against 1.36 for predicting none. All 18 were calculated to wet fully, though 13 were measured at over 90°, perhaps on oxidised faces. Each value is then twice the metal's surface energy, whatever the substrate. With one disputed pair, Cu on TiB₂, the method is no better than predicting no change. The height is unchecked. Those pairs are all on TiB₂, ZrB₂ and HfB₂, so the other borides are unchecked, as are films of Sb, Bi and compounds.", "properties": {"work of adhesion": {"bar": "missed, with an error in a change of 1.21 J/m² where at most 0.45 was allowed, and 55% of signs right where 80% were needed", "least_change_taken_as_resolved": "1.3 J/m²"}}}, "caution": "Some of these results are doubtful; see the notes after them.", "work_of_adhesion_J_per_m2": 0.26, "work_to_part_J_per_m2": 1.02, "work_to_part_before_sides_relax_J_per_m2": 1.05, "work_to_part_by_PET_MAD_J_per_m2": 0.87, "given_back_as_sides_relax_J_per_m2": {"film": 0.02, "ceramic": 0.01}, "contact_angle_degrees": 0, "metal_surface_energy_J_per_m2": 0.13, "ceramic_surface_energy_mean_of_both_faces_J_per_m2": 3.44, "first_layer_above_highest_ceramic_atom_angstrom": 2.62, "first_layer_to_nearest_ceramic_atom": {"K–B": {"least_angstrom": 2.98, "mean_angstrom": 3.0, "film_atoms": 7, "film_atoms_near_the_least": 7, "near_means_within_angstrom": 0.35}, "K–Nb": {"least_angstrom": 3.69, "mean_angstrom": 3.72, "film_atoms": 7, "film_atoms_near_the_least": 7, "near_means_within_angstrom": 0.35}}, "in_the_top_angstrom_of_a_cell_of_the_bare_face": "2 B and 2 Nb", "area_angstrom2": 144.2, "film_principal_strains": [0.0244, 0.0118], "angle_as_laid_between_film_shortest_in_plane_bond_and_face_shortest_repeat_degrees": 33.5, "k_mesh": [5, 1, 1], "crystals": ["NbB is indexed in Cmcm, with a = 3.293 Å, b = 8.729 Å, c = 3.163 Å, as DFT relaxed it. It started from the Crystallography Open Database's entry 1511254, which PET-MAD relaxed first."], "structure_relaxed_by_PET_MAD": {"cell_angstrom": [[-4.665, 0.0, 0.0], [1.194, -30.909, 0.0], [0.0, 0.0, 32.223]], "elements": ["B", "B", "B", "B", "B", "B", "B", "Nb", "Nb", "Nb", "Nb", "Nb", "Nb", "Nb", "Nb", "Nb", "Nb", "Nb", "Nb", "Nb", "Nb", "B", "B", "B", "B", "B", "B", "B", "B", "B", "B", "B", "B", "B", "B", "Nb", "Nb", "Nb", "Nb", "Nb", "Nb", "Nb", "Nb", "Nb", "Nb", "Nb", "Nb", "Nb", "Nb", "B", "B", "B", "B", "B", "B", "B", "B", "B", "B", "B", "B", "B", "B", "Nb", "Nb", "Nb", "Nb", "Nb", "Nb", "Nb", "Nb", "Nb", "Nb", "Nb", "Nb", "Nb", "Nb", "B", "B", "B", "B", "B", "B", "B", "B", "B", "B", "B", "B", "B", "B", "Nb", "Nb", "Nb", "Nb", "Nb", "Nb", "Nb", "Nb", "Nb", "Nb", "Nb", "Nb", "Nb", "Nb", "B", "B", "B", "B", "B", "B", "B", "K", "K", "K", "K", "K", "K", "K", "K", "K", "K", "K", "K", "K", "K", "K", "K", "K", "K", "K", "K", "K", "K", "K", "K", "K", "K", "K", "K"], "positions_angstrom": [[-1.072, -22.556, 5.5], [0.091, -18.14, 5.5], [-3.412, -13.725, 5.5], [-2.25, -9.309, 5.5], [-1.087, -4.894, 5.5], [-4.59, -0.478, 5.5], [-2.234, -26.972, 5.5], [-2.301, -24.601, 5.596], [-1.139, -20.186, 5.596], [0.023, -15.77, 5.596], [-3.479, -11.354, 5.596], [-2.317, -6.939, 5.596], [-1.155, -2.523, 5.596], [-3.464, -29.017, 5.596], [0.06, -26.341, 6.088], [-3.443, -21.926, 6.088], [-2.28, -17.51, 6.088], [-1.118, -13.094, 6.088], [0.044, -8.679, 6.088], [-3.458, -4.263, 6.088], [-1.102, -30.757, 6.088], [-0.082, -23.952, 6.096], [-3.585, -19.536, 6.096], [-2.422, -15.121, 6.096], [-1.26, -10.705, 6.096], [-0.098, -6.29, 6.096], [-3.6, -1.874, 6.096], [-1.244, -28.368, 6.096], [-1.052, -24.842, 7.583], [0.111, -20.426, 7.583], [-3.392, -16.01, 7.583], [-2.23, -11.595, 7.583], [-1.067, -7.179, 7.583], [0.095, -2.763, 7.583], [-2.214, -29.257, 7.583], [-1.171, -22.445, 7.799], [-0.009, -18.03, 7.799], [-3.512, -13.614, 7.799], [-2.349, -9.198, 7.799], [-1.187, -4.783, 7.799], [-0.025, -0.367, 7.799], [-2.334, -26.861, 7.799], [-3.461, -24.206, 8.24], [-2.299, -19.79, 8.24], [-1.137, -15.374, 8.24], [0.026, -10.959, 8.24], [-3.477, -6.543, 8.24], [-2.315, -2.128, 8.24], [0.041, -28.621, 8.24], [-0.088, -26.227, 8.431], [-3.59, -21.811, 8.431], [-2.428, -17.395, 8.431], [-1.266, -12.98, 8.431], [-0.103, -8.564, 8.431], [-3.606, -4.148, 8.431], [-1.25, -30.642, 8.431], [0.128, -22.711, 9.836], [-3.375, -18.296, 9.836], [-2.212, -13.88, 9.835], [-1.049, -9.464, 9.837], [0.113, -5.049, 9.835], [-3.39, -0.633, 9.837], [-1.034, -27.127, 9.836], [-1.168, -24.728, 10.036], [-0.006, -20.312, 10.036], [-3.508, -15.897, 10.035], [-2.345, -11.481, 10.036], [-1.183, -7.066, 10.036], [-0.021, -2.65, 10.036], [-2.33, -29.144, 10.036], [-3.448, -26.492, 10.438], [-2.287, -22.076, 10.442], [-1.124, -17.661, 10.438], [0.039, -13.245, 10.439], [-3.464, -8.83, 10.438], [-2.301, -4.415, 10.44], [0.054, -30.908, 10.441], [-3.582, -24.096, 10.657], [-2.42, -19.681, 10.658], [-1.257, -15.265, 10.656], [-0.094, -10.85, 10.657], [-3.596, -6.435, 10.658], [-2.436, -2.018, 10.658], [-0.078, -28.512, 10.657], [0.148, -25.005, 12.17], [-3.36, -20.59, 12.176], [-2.192, -16.174, 12.169], [-1.032, -11.759, 12.172], [0.133, -7.344, 12.173], [-3.373, -2.928, 12.17], [-1.017, -29.421, 12.175], [0.003, -22.619, 12.196], [-3.501, -18.202, 12.196], [-2.336, -13.788, 12.194], [-1.175, -9.372, 12.198], [-0.011, -4.958, 12.192], [-3.517, -0.541, 12.197], [-1.158, -27.033, 12.196], [-2.309, -24.345, 12.607], [-1.153, -19.927, 12.61], [0.015, -15.513, 12.606], [-3.489, -11.096, 12.607], [-2.323, -6.682, 12.611], [-1.167, -2.264, 12.606], [-3.473, -28.758, 12.609], [-3.504, -26.394, 12.776], [-2.343, -21.975, 12.79], [-1.178, -17.561, 12.776], [-0.012, -13.145, 12.783], [-3.516, -8.731, 12.776], [-2.355, -4.313, 12.783], [-0.0, -30.806, 12.783], [-9.236, -25.494, 15.34], [-3.624, -21.091, 15.355], [-6.949, -16.672, 15.332], [-5.947, -12.309, 15.315], [-4.536, -7.911, 15.38], [-3.653, -3.496, 15.305], [-5.832, -29.956, 15.362], [-4.002, -27.755, 19.284], [-6.119, -23.414, 19.118], [-6.674, -18.973, 19.273], [-4.105, -14.48, 19.158], [-6.172, -10.011, 19.26], [-6.756, -5.532, 19.131], [-4.139, -1.232, 19.246], [-7.41, -25.463, 22.974], [-4.248, -21.047, 22.974], [-5.752, -16.632, 22.974], [-7.255, -12.216, 22.974], [-4.094, -7.8, 22.974], [-5.597, -3.385, 22.974], [-5.907, -29.878, 22.974], [-4.326, -27.671, 26.723], [-5.829, -23.255, 26.723], [-7.332, -18.839, 26.723], [-4.171, -14.424, 26.723], [-5.674, -10.008, 26.723], [-7.178, -5.593, 26.723], [-4.016, -1.177, 26.723]]}, "structure_relaxed_by_DFT": {"cell_angstrom": [[-4.665, 0.0, 0.0], [1.194, -30.909, 0.0], [0.0, 0.0, 32.223]], "elements": ["B", "B", "B", "B", "B", "B", "B", "Nb", "Nb", "Nb", "Nb", "Nb", "Nb", "Nb", "Nb", "Nb", "Nb", "Nb", "Nb", "Nb", "Nb", "B", "B", "B", "B", "B", "B", "B", "B", "B", "B", "B", "B", "B", "B", "Nb", "Nb", "Nb", "Nb", "Nb", "Nb", "Nb", "Nb", "Nb", "Nb", "Nb", "Nb", "Nb", "Nb", "B", "B", "B", "B", "B", "B", "B", "B", "B", "B", "B", "B", "B", "B", "Nb", "Nb", "Nb", "Nb", "Nb", "Nb", "Nb", "Nb", "Nb", "Nb", "Nb", "Nb", "Nb", "Nb", "B", "B", "B", "B", "B", "B", "B", "B", "B", "B", "B", "B", "B", "B", "Nb", "Nb", "Nb", "Nb", "Nb", "Nb", "Nb", "Nb", "Nb", "Nb", "Nb", "Nb", "Nb", "Nb", "B", "B", "B", "B", "B", "B", "B", "K", "K", "K", "K", "K", "K", "K", "K", "K", "K", "K", "K", "K", "K", "K", "K", "K", "K", "K", "K", "K", "K", "K", "K", "K", "K", "K", "K"], "positions_angstrom": [[-1.072, -22.556, 5.5], [0.091, -18.14, 5.5], [-3.412, -13.725, 5.5], [-2.25, -9.309, 5.5], [-1.087, -4.894, 5.5], [-4.59, -0.478, 5.5], [-2.234, -26.972, 5.5], [-2.301, -24.601, 5.596], [-1.139, -20.186, 5.596], [0.023, -15.77, 5.596], [-3.479, -11.354, 5.596], [-2.317, -6.939, 5.596], [-1.155, -2.523, 5.596], [-3.464, -29.017, 5.596], [0.06, -26.341, 6.088], [-3.443, -21.926, 6.088], [-2.28, -17.51, 6.088], [-1.118, -13.094, 6.088], [0.044, -8.679, 6.088], [-3.458, -4.263, 6.088], [-1.102, -30.757, 6.088], [-0.082, -23.952, 6.096], [-3.585, -19.536, 6.096], [-2.422, -15.121, 6.096], [-1.26, -10.705, 6.096], [-0.098, -6.29, 6.096], [-3.6, -1.874, 6.096], [-1.244, -28.368, 6.096], [-1.052, -24.842, 7.583], [0.111, -20.426, 7.583], [-3.392, -16.01, 7.583], [-2.23, -11.595, 7.583], [-1.067, -7.179, 7.583], [0.095, -2.763, 7.583], [-2.214, -29.257, 7.583], [-1.171, -22.445, 7.799], [-0.009, -18.03, 7.799], [-3.512, -13.614, 7.799], [-2.349, -9.198, 7.799], [-1.187, -4.783, 7.799], [-0.025, -0.367, 7.799], [-2.334, -26.861, 7.799], [-3.461, -24.206, 8.24], [-2.299, -19.79, 8.24], [-1.137, -15.374, 8.24], [0.026, -10.959, 8.24], [-3.477, -6.543, 8.24], [-2.315, -2.128, 8.24], [0.041, -28.621, 8.24], [-0.088, -26.227, 8.431], [-3.59, -21.811, 8.431], [-2.428, -17.395, 8.431], [-1.266, -12.98, 8.431], [-0.103, -8.564, 8.431], [-3.606, -4.148, 8.431], [-1.25, -30.642, 8.431], [0.126, -22.705, 9.807], [-3.376, -18.289, 9.807], [-2.214, -13.873, 9.806], [-1.051, -9.458, 9.808], [0.111, -5.042, 9.807], [-3.392, -0.627, 9.807], [-1.036, -27.12, 9.807], [-1.172, -24.721, 10.021], [-0.01, -20.306, 10.022], [-3.512, -15.89, 10.022], [-2.35, -11.474, 10.022], [-1.186, -7.059, 10.023], [-0.026, -2.643, 10.022], [-2.334, -29.137, 10.022], [-3.461, -26.476, 10.432], [-2.3, -22.06, 10.433], [-1.137, -17.645, 10.432], [0.025, -13.229, 10.431], [-3.476, -8.814, 10.432], [-2.315, -4.398, 10.432], [0.041, -30.892, 10.432], [-3.578, -24.084, 10.645], [-2.416, -19.667, 10.645], [-1.253, -15.253, 10.645], [-0.092, -10.836, 10.645], [-3.592, -6.422, 10.646], [-2.432, -2.005, 10.644], [-0.075, -28.499, 10.646], [0.106, -24.992, 12.175], [-3.4, -20.577, 12.179], [-2.235, -16.161, 12.175], [-1.074, -11.746, 12.177], [0.094, -7.33, 12.177], [-3.415, -2.915, 12.178], [-1.058, -29.408, 12.177], [-0.02, -22.6, 12.147], [-3.521, -18.185, 12.148], [-2.359, -13.769, 12.146], [-1.195, -9.353, 12.152], [-0.034, -4.938, 12.146], [-3.537, -0.522, 12.148], [-1.18, -27.016, 12.148], [-2.328, -24.319, 12.626], [-1.168, -19.905, 12.626], [-0.003, -15.489, 12.626], [-3.506, -11.074, 12.625], [-2.339, -6.658, 12.628], [-1.183, -2.243, 12.624], [-3.49, -28.737, 12.627], [-3.543, -26.38, 12.74], [-2.385, -21.964, 12.742], [-1.219, -17.549, 12.74], [-0.058, -13.134, 12.739], [-3.557, -8.719, 12.738], [-2.398, -4.302, 12.74], [-0.043, -30.796, 12.741], [-9.386, -25.495, 15.342], [-3.6, -21.097, 15.368], [-7.052, -16.65, 15.346], [-5.916, -12.272, 15.346], [-4.622, -7.864, 15.389], [-3.615, -3.44, 15.339], [-5.868, -29.917, 15.377], [-4.013, -27.724, 19.283], [-6.09, -23.377, 19.213], [-6.695, -18.893, 19.275], [-4.111, -14.474, 19.226], [-6.161, -10.05, 19.291], [-6.785, -5.567, 19.221], [-4.151, -1.223, 19.283], [-7.409, -25.466, 22.969], [-4.247, -21.05, 22.969], [-5.75, -16.635, 22.969], [-7.254, -12.219, 22.969], [-4.092, -7.804, 22.969], [-5.596, -3.388, 22.969], [-5.905, -29.882, 22.969], [-4.324, -27.674, 26.718], [-5.828, -23.258, 26.718], [-7.331, -18.843, 26.718], [-4.17, -14.427, 26.718], [-5.673, -10.012, 26.718], [-7.176, -5.596, 26.718], [-4.015, -1.18, 26.718]]}, "work_of_adhesion_is_capped": "The calculated work to part is larger than the metal's own work of cohesion, so the work of adhesion is the latter. The work to part is the interface's, and a margin of under about 0.1 J/m² doesn't settle which would break first.", "notes_on_the_results": {"warnings": ["The first layer's atoms have moved sideways against one another by 1.3 Å in rms, so that layer has turned or rearranged under the rest of the film, and the results are for that structure. In PET-MAD this placing takes 0.87 J/m² to part, against a median of 0.87 for all 16."]}, "run_times": ["search of a film's placings with PET-MAD (140 atoms): 89 s on 16 vCPUs (AMD EPYC).", "r²SCAN+rVV10 relaxation of a slab, 5 runs (28 to 140 atoms): 43 to 309 s each on 16 vCPUs (Intel Xeon)."]}